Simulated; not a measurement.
{"formula": "Ti2NbO6", "space_group": "P-31m", "property": "magnetic ground state among collinear orders", "method": {"name": "r²SCAN+U (U = 1.4 eV on Ti)", "program": "dft", "known_error": "On oxides and halides with a U in our tests, it told rightly whether a magnet has a net moment or is an antiferromagnet in 158 of 184, missed measured ordered moments by 0.3 μB on average, and gave an order to 10 of 11 that really have none. Its competing phases and elements may have used one too. Put on one zero, their energies agreed within 0.13 meV per atom in nine of ten, but about one magnetic run in fifty ended in another state."}, "notes": ["The moments are spins alone, and a site's is that within a sphere whose radius is about 0.4 of its atom's shortest bond.", "A U can give moments to a compound with one d electron that really has none, as it does the metal SrVO₃, and VO₂, whose ions really pair."], "caution": "Some of these results are doubtful; see the notes after them.", "values": {"magnetic_order": "antiferromagnetic", "kind_of_order_is_decided_in_this_method": false, "net_moment_μB_per_formula_unit": 0.0, "site_moments_μB": {"Ti": [0.32, -0.32]}, "list_of_orders": [{"order": "parallel spins (0.2 μB on Nb)", "energy_meV_per_magnetic_atom": 0}, {"order": "the ground state's order (spins opposed in 2/3 of the Ti–Ti pairs at 2.89 Å, all at 4.44 Å and 2/3 at 5.00 Å)", "energy_meV_per_magnetic_atom": 6.6}, {"order": "spins opposed in all of the Ti–Ti pairs at 4.44 Å and 2/3 at 5.00 Å (0.4 μB on only half of the Ti)", "energy_meV_per_magnetic_atom": 9.3}, {"order": "spins opposed in none of the Ti–Ti pairs at 4.44 Å and 2/3 at 5.00 Å (0.4 μB on only half of the Ti)", "energy_meV_per_magnetic_atom": 18.0}]}, "structure": {"cell": {"a": 4.991, "c": 4.469}, "sites": [["Ti", "2c", "1/3", "2/3", 0], ["Nb", "1b", 0, 0, 0.5], ["O", "6k", 0.3286, 0, 0.243]], "relaxed_in": "r²SCAN+U (U = 1.4 eV on Ti)", "starting_structure": "a calculated one from the Alexandria database"}, "ground_state": {"method": "r²SCAN+U", "program": "dft", "energy_above_hull_meV_per_atom": 50}, "notes_on_the_results": {"notes": ["By their coarse meshes of k-points, the list's energies can be several meV off.", "The magnetic order is undecided, since the states that were compared may fill their orbitals differently. The values are for the one that ends lowest. Spins are opposed in 2/3 of the Ti–Ti pairs at 2.88 Å. The spins form (101) layers 1.0 to 2.1 Å apart, two up and two down.", "This is the lowest state found from 11 collinear starts. The list's distances and energies, per Ti, are from rougher runs with fewer k-points, on the structure relaxed from parallel spins. With the two compared states relaxed and with the full k-points, this state lies 63 meV per Ti below parallel spins. The list leaves out further states, from +19.0 up. In the list, the states at 0, +6.6 and +18.0 are metals.", "This order drops a symmetry axis through the Ti and Nb ions, whose partly filled d level can then take a filling of its orbitals that parallel spins may have missed. So its difference from parallel spins may not be a coupling of the spins, and the order is in doubt.", "In its magnetic order, a distortion strains the crystal by up to 1.3% and shifts atoms by up to 0.06 Å, which is averaged out in the structure that is given. Before that averaging, Ti has 6 O (2 at 1.97, 2 at 1.98 and 2 at 2.04 Å)."]}}